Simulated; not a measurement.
{"formula": "Ca2SeS", "space_group": "P4/nmm", "property": "effective masses", "method": {"name": "r²SCAN without spin–orbit coupling or phonons, as the bare bands' conductivity masses, averaged over each edge's carriers at 300 K", "program": "The DFT code and BoltzTraP2 26.3.1", "known_error": "In our tests against HSE06 with spin–orbit coupling, r²SCAN's mean masses were 8% off for the electrons of 12 semiconductors and 13% off for the holes of nine, which were mostly too light."}, "notes": ["A carrier's mass is the harmonic mean over directions.", "The distance to the next band is the least at one k-point, among the states within 0.1 eV of the edge.", "Spin–orbit coupling splits a degenerate valence top, and can make the holes' density-of-states mass lighter.", "The remaining notes are on the crystal's structure and ground state.", "The gap in r²SCAN is typically 20 to 30% too narrow, by our tests."], "values": {"electron_mass_mₑ": 0.42, "electron_masses_by_direction_mₑ": {"in the ab plane": 0.41, "along c": 0.44}, "electron_density_of_states_mass_mₑ": 0.97, "effective_density_of_conduction_states_at_300_K_per_cm3": 2.4e+19, "conduction_bottom_at": "Γ", "distance_to_the_next_conduction_band_eV": 0.0, "hole_mass_mₑ": 0.77, "hole_masses_by_direction_mₑ": {"in the ab plane": 0.61, "along c": 1.6}, "hole_density_of_states_mass_mₑ": 1.3, "effective_density_of_valence_states_at_300_K_per_cm3": 3.6e+19, "valence_top_at": "Γ", "distance_to_the_next_valence_band_eV": 0.0}, "structure": {"origin_choice": 2, "cell": {"a": 4.117, "c": 11.626}, "sites": [["Ca", "2c", 0.25, 0.25, 0.1198], ["Ca", "2c", 0.25, 0.25, 0.6309], ["Se", "2c", 0.25, 0.25, 0.3731], ["S", "2c", 0.25, 0.25, 0.8774]], "relaxed_in": "r²SCAN", "starting_structure": "a calculated one from the Open Quantum Materials Database"}, "ground_state": {"method": "r²SCAN", "program": "dft", "energy_above_hull_meV_per_atom": 11, "magnetic_order": "none"}, "notes_on_the_results": {"notes": ["Two bands meet at the valence top, to within 5 meV."]}, "run_times": {"this_property": ["r²SCAN single point with band energies, 2 runs (8 atoms, 50 k-points): 10 s (bands at 40 k-points) and 21 s (bands at 121 k-points) on 4 vCPUs (AMD EPYC).", "r²SCAN single point with band energies, 4 runs (8 atoms, 50 k-points): from 17 s to 27 s (both of those: bands at 320 k-points) on 16 vCPUs (AMD EPYC), summing to 81 s.", "BoltzTraP2, band interpolation and Boltzmann transport (8 atoms, 6 bands, 577 irreducible k-points): 13 s on 4 vCPUs (Intel Xeon).", "Together these used 25 vCPU-minutes."]}}